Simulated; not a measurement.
{"material": "amorphous Zr₆₅Ta₃₅ oxide", "family": "amorphous high-κ oxides", "design": {"base": "Ta", "second": "Zr", "second_percent": 65, "third": null, "third_percent": 0, "fourth": null, "fourth_percent": 0, "nitrogen": 0}, "nominal_atomic_percent": {"O": 68.5, "Ta": 11.02, "Zr": 20.47}, "method": "One cell of this glass, which learned potentials quenched from the melt and DFT then relaxed. One cell's values scatter about the glass's. Springs kept the hot anions from pairing. So fast a quench leaves more disorder than a real glass has, and the composition may really crystallise or unmix. VASP then calculated the cells in r²SCAN+rVV10 at one k-point, without spin. A cell counts as relaxed if no force is over 0.15 eV/Å. A learned potential proposes how the ions follow a strain or a field, and directions in which it slides are pinned. That can leave one cell's modulus a fifth too high. The moduli are Voigt's averages, an upper bound. Neighbours are counted within 1.32 times the cation's usual distance to its three nearest anions, and their means are over the cations. The mean bond length averages each kind of bond's median. The formation energy is from the elements' crystals and molecules, whose runs had their own cutoff and k-meshes, with no correction. The electrons' responses are plain r²SCAN's. The spectrum is of independent electrons on a finer mesh, with the empty bands raised by HSE06's shift. Tauc's line is fitted where α is 30,000 to 200,000 per cm, and no gap is given where it ends well below the cells' lowest transitions. The index is at 633 nm, from ε∞ in a finite field, with that spectrum's dispersion.", "check_against_measurements": {"summary": "Against measurements on dense films and bulk glasses of oxides and oxynitrides, this method's mean error, and its root-mean-square error in a change, were: density 1% low and 5% (45 cases); Young's modulus 18% low and 21% (29 cases); index 1% high and 3% (34 cases); dielectric constant κ 3% low and 37% (76 cases); Tauc gap 13% low and 23% (31 cases, and 1 with no value). Over amorphous materials of all sorts, they were 1% high and 2% for 50 bond lengths, and 1% high and 13% for 53 coordination numbers. No formation energy or thermal conductivity was compared.", "properties": {"density": {"bar": "met", "least_change_taken_as_resolved": "12%"}, "Young's modulus": {"bar": "missed, with an error in a change of 21% (23% among films), against a bar of 11% and 64% for predicting no change", "least_change_taken_as_resolved": "26%"}, "refractive index": {"bar": "missed, with an error in a change of 4.1% among films, against a bar of 3.5% and 19% for predicting no change", "least_change_taken_as_resolved": "7%"}, "dielectric constant κ": {"bar": "missed, with an error in a change of 37% (45% among films), against a bar of 15% and 90% for predicting no change", "least_change_taken_as_resolved": "57%"}, "Tauc gap": {"bar": "missed, with an error in a change of 23%, against a bar of 9% and 39% for predicting no change", "least_change_taken_as_resolved": "26%"}, "mean bond length": {"bar": "missed, with an error in a change of 2.7% among films, against a bar of 2% and 22% for predicting no change", "least_change_taken_as_resolved": "4%"}, "mean coordination number": {"bar": "missed, with an error in a change of 13% (15% among films), against a bar of 10% and 69% for predicting no change", "least_change_taken_as_resolved": "17%"}}}, "known_limit": "In the comparison with measurements, five of nine films with much La or Zr had a calculated κ of 1.6 to 1.8 times the measured one, though two of LaLuO₃ had a third too little. So a rise in κ that comes from adding either may not be real.", "atoms_in_the_cell": {"O": 67, "Ta": 10, "Zr": 21}, "density_g_per_cm3": 6.518, "youngs_modulus_gpa": 133.332, "mean_coordination": 6.387, "mean_bond_length_angstrom": 2.104, "formation_energy_ev_per_atom": -3.42, "static_dielectric_constant": 23.237, "refractive_index": 2.199, "tauc_gap_ev": 4.774, "bulk_modulus_gpa": 124.954, "shear_modulus_gpa": 50.422, "electronic_dielectric_constant": 4.651, "hse06_gap_between_levels_at_gamma_ev": 4.312, "failures": [], "structure_from_the_learned_potential": {"cubic_cell_side_angstrom": 10.697, "positions_angstrom": {"O": [[1.292, 1.295, 6.625], [0.672, 6.797, 7.552], [2.261, 3.235, 4.706], [10.377, 1.541, 9.241], [0.807, 6.768, 3.172], [10.17, 3.361, 6.89], [7.784, 3.018, 4.736], [6.438, 8.07, 6.689], [10.067, 8.266, 5.015], [10.205, 9.295, 7.592], [9.812, 5.105, 2.421], [6.189, 0.807, 5.532], [0.985, 8.626, 10.012], [6.026, 6.544, 8.697], [8.084, 2.045, 0.472], [2.843, 7.393, 8.559], [7.827, 1.761, 7.194], [2.466, 10.077, 8.663], [2.218, 9.082, 6.461], [7.693, 9.723, 8.17], [4.531, 8.973, 9.913], [1.537, 9.553, 1.605], [3.075, 7.9, 0.86], [1.873, 0.844, 0.097], [5.141, 1.907, 7.619], [6.21, 0.712, 9.886], [10.484, 2.838, 4.31], [10.185, 5.428, 5.189], [9.705, 7.07, 0.17], [6.471, 3.872, 1.653], [9.209, 10.095, 10.579], [0.064, 2.988, 0.679], [2.572, 4.301, 7.508], [7.795, 9.478, 4.635], [3.22, 0.502, 4.883], [4.975, 10.053, 7.522], [5.324, 6.28, 1.307], [7.375, 6.667, 3.093], [3.03, 8.254, 3.843], [1.987, 3.881, 2.299], [3.979, 5.151, 9.606], [2.277, 1.448, 2.74], [9.668, 8.341, 2.398], [8.008, 5.055, 10.337], [5.14, 4.328, 7.322], [0.011, 4.657, 8.932], [0.998, 10.015, 4.021], [4.595, 2.915, 5.1], [3.953, 2.69, 1.252], [8.169, 6.68, 5.699], [4.474, 6.613, 6.484], [2.221, 3.482, 9.89], [2.08, 5.853, 5.134], [7.706, 4.622, 7.179], [10.239, 0.744, 2.116], [7.682, 0.386, 2.647], [5.999, 5.084, 5.118], [5.257, 9.332, 3.077], [4.109, 4.698, 3.44], [8.69, 7.152, 8.097], [2.909, 1.858, 8.356], [1.174, 5.857, 0.307], [5.29, 1.517, 2.966], [6.886, 8.191, 0.187], [5.58, 3.253, 9.944], [9.735, 0.577, 5.187], [4.01, 10.366, 1.196]], "Ta": [[1.156, 8.626, 8.064], [3.7, 2.792, 3.319], [2.686, 9.687, 10.613], [1.964, 2.549, 0.876], [6.505, 6.14, 6.715], [6.502, 0.487, 8.104], [9.675, 1.152, 0.339], [9.171, 2.287, 5.69], [6.392, 10.634, 3.888], [4.067, 3.397, 8.685]], "Zr": [[8.507, 8.618, 6.482], [9.632, 5.48, 7.181], [8.516, 8.355, 9.859], [3.011, 10.036, 3.035], [6.049, 5.252, 10.376], [0.862, 4.645, 3.834], [1.492, 7.827, 4.905], [3.724, 4.865, 5.68], [4.7, 8.05, 8.078], [9.856, 4.959, 0.359], [0.749, 7.66, 1.276], [6.069, 2.004, 0.951], [9.23, 6.716, 3.741], [1.97, 5.66, 9.154], [3.241, 0.388, 6.946], [6.047, 5.268, 2.967], [9.546, 10.03, 3.401], [6.286, 2.969, 6.157], [1.153, 1.271, 4.617], [0.905, 2.642, 8.251], [5.103, 8.355, 1.107]]}}, "structure_relaxed_by_dft": {"cubic_cell_side_angstrom": 10.692, "positions_angstrom": {"O": [[1.264, 1.295, 6.578], [0.661, 6.779, 7.545], [2.255, 3.219, 4.709], [10.411, 1.545, 9.267], [0.802, 6.765, 3.177], [10.166, 3.365, 6.901], [7.794, 3.007, 4.737], [6.407, 8.075, 6.678], [10.043, 8.266, 5.004], [10.171, 9.275, 7.617], [9.814, 5.104, 2.416], [6.176, 0.824, 5.545], [0.993, 8.609, 10.009], [5.994, 6.558, 8.682], [8.113, 2.093, 0.499], [2.84, 7.386, 8.547], [7.871, 1.721, 7.177], [2.424, 10.071, 8.653], [2.194, 9.079, 6.455], [7.674, 9.693, 8.174], [4.505, 8.985, 9.892], [1.528, 9.547, 1.595], [3.084, 7.901, 0.883], [1.904, 0.84, 0.101], [5.269, 1.995, 7.705], [6.239, 0.723, 9.905], [10.481, 2.848, 4.31], [10.164, 5.418, 5.198], [9.721, 7.05, 0.151], [6.459, 3.899, 1.667], [9.206, 10.106, 10.61], [0.092, 2.991, 0.693], [2.568, 4.291, 7.503], [7.774, 9.47, 4.632], [3.202, 0.483, 4.843], [4.946, 10.102, 7.525], [5.301, 6.306, 1.311], [7.365, 6.677, 3.081], [3.042, 8.226, 3.859], [1.992, 3.87, 2.312], [3.984, 5.153, 9.605], [2.287, 1.44, 2.721], [9.659, 8.322, 2.379], [7.997, 5.072, 10.325], [5.133, 4.368, 7.317], [0.031, 4.645, 8.946], [0.999, 9.973, 4.006], [4.579, 2.902, 5.134], [3.966, 2.705, 1.269], [8.14, 6.675, 5.686], [4.452, 6.619, 6.468], [2.257, 3.459, 9.866], [2.065, 5.84, 5.131], [7.679, 4.613, 7.177], [10.261, 0.772, 2.164], [7.673, 0.367, 2.628], [5.987, 5.074, 5.109], [5.25, 9.328, 3.083], [4.091, 4.677, 3.442], [8.666, 7.138, 8.08], [2.958, 1.847, 8.287], [1.197, 5.84, 0.327], [5.294, 1.514, 2.972], [6.884, 8.16, 0.158], [5.576, 3.271, 9.974], [9.739, 0.56, 5.151], [4.027, 10.36, 1.192]], "Ta": [[1.136, 8.601, 8.068], [3.707, 2.776, 3.341], [2.681, 9.699, 10.601], [1.995, 2.562, 0.882], [6.482, 6.136, 6.709], [6.508, 0.495, 8.103], [9.694, 1.173, 0.372], [9.174, 2.266, 5.7], [6.379, 10.636, 3.89], [4.093, 3.395, 8.671]], "Zr": [[8.486, 8.605, 6.475], [9.629, 5.462, 7.184], [8.53, 8.357, 9.85], [3.007, 9.999, 3.034], [6.038, 5.282, 10.383], [0.852, 4.638, 3.832], [1.473, 7.811, 4.895], [3.7, 4.845, 5.691], [4.695, 8.064, 8.045], [9.848, 4.945, 0.344], [0.766, 7.643, 1.278], [6.086, 2.016, 0.945], [9.21, 6.705, 3.731], [1.988, 5.649, 9.169], [3.163, 0.338, 6.901], [6.011, 5.296, 2.963], [9.518, 10.005, 3.389], [6.301, 2.989, 6.155], [1.118, 1.262, 4.543], [0.929, 2.635, 8.224], [5.106, 8.385, 1.095]]}}, "run_times": ["melt and quench on the learned potential PET-MAD-S 1.6 (with VASP's single points, to correct its pressure), 6 runs (98 to 102 atoms): 5,367 to 7,772 s each on 4 vCPUs (AMD EPYC).", "r²SCAN+rVV10 relaxation in VASP, 6 runs (98 to 102 atoms): 266 to 1,012 s each on 16 vCPUs (AMD EPYC, Intel Xeon).", "r²SCAN response to a field in VASP, 4 runs (98 to 102 atoms): 1,154 to 2,426 s each on 16 vCPUs (AMD EPYC, Intel Xeon).", "r²SCAN+rVV10 force constants in VASP, 4 runs (98 to 102 atoms): 425 to 1,110 s each on 16 vCPUs (AMD EPYC, Intel Xeon).", "r²SCAN+rVV10 elastic constants in VASP, 6 runs (98 to 102 atoms): 612 to 1,151 s each on 16 vCPUs (AMD EPYC, Intel Xeon).", "HSE06 levels in VASP, 4 runs (98 to 102 atoms): 190 to 300 s each on 16 vCPUs (AMD EPYC).", "r²SCAN optical spectrum in VASP, 4 runs (98 to 102 atoms): 568 to 972 s each on 16 vCPUs (AMD EPYC, Intel Xeon)."]}